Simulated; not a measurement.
{"property": "capture of carriers at a defect's level", "host": "α-quartz SiO₂", "formula": "SiO2", "space_group": "P3_221", "defect": "Mg on a site of Si next to an interstitial Cu", "symbol": "Mg_Si–Cu_i", "level": "(-2/-3)", "method": "Every value is calculated by DFT, and not measured, in our plane-wave PAW DFT code. Each is under its method's name: the screened hybrid HSE06; DD-r²SCAN, which is r²SCAN with a share of 1/ε∞ = 0.417 of unscreened exact exchange; the middle-range hybrid HISS; or plain r²SCAN, whose gap is too narrow. The cell has 144 sites, on r²SCAN's lattice, with one mean-value k-point and smooth cutoffs centred on 510 eV (HSE06 and HISS) and 540 eV (DD-r²SCAN and r²SCAN). Each charge's start came from a search of many sites, shapes and spins in r²SCAN and HSE06, on an earlier build. HSE06 relaxed those starts. To find two states that a downhill path joins, one charge's structure is then given the other charge and relaxed. Each method relaxed both states at those spins, and followed each along the line through the minima, with closed shells kept unpolarised. Lower electronic states were searched for at both minima's structures, and not at the other points. The points take a looser SCF tolerance than the default, which moved a test's energy by under 0.2 meV. Where the carrier leaves its orbital on the defect, the difference of the two curves is extended as a straight line. Levels have Kumagai and Oba's correction (Phys. Rev. B 89, 195205), and count from that method's own band edges. The ions beyond the cell are added, as a second vibration that a point charge displaces, to the relaxation energies, Huang–Rhys factors, light, barriers and cross-sections. Cross-sections follow Alkauskas, Yan and Van de Walle (Phys. Rev. B 90, 075202), on each method's anharmonic curves. All take HSE06's electron–phonon coupling with the bands within 26 meV of the edge, uncorrected for the cell's charge, and a point charge's Sommerfeld factor at HSE06's harmonic mean mass. That analysis is by our own code. There is no spin–orbit coupling, dispersion term, vibrational entropy or narrowing of the gap by vibrations.", "lab_check": {"result": "This kind missed most of the marks that were set before it was compared with measurements. Only its levels passed. The figures are HSE06's, mostly for Si, Ge and GaN, and no gate oxide or silicon nitride was checked.", "levels": "Passed in HSE06 and DD-r²SCAN, and missed in the other two. 55 of 57 were found, and missed by 0.13 eV on average (10% of the gap), and by up to 0.67. DD-r²SCAN's missed by 0.13, HISS's by 0.18 and r²SCAN's by 0.28. Differences within a host missed by 0.14 eV, which is 90% of their mean size, though those over 0.2 eV had the right sign in 93% of pairs. The only three in oxides (Ga₂O₃ and ZnO) were all about 0.4 eV too shallow (34 to 71% of their depth). HSE06's gaps of GaN and AlN are 8% too narrow, and the other hybrids' 5 to 16% too wide. Oxides' gaps may be further off.", "relaxation_energies": "Missed. 20 were too large by 0.17 eV on average (53% of the measured mean), as an offset and not a factor, and the other hybrids' were larger still. In GaN about 0.07 eV of that comes from how the measured ones are defined. Changes within a host were good to 28%, and those over 0.1 eV had the right sign in 96% of pairs. Ten phonon energies were 37% too low, largely as they leave out the ions beyond the cell.", "light": "Missed. All 16 energies were too low, by 0.45 eV on average (17%; DD-r²SCAN's missed by 12% and HISS's by 11%) and by up to 1.3 in ZnO, though changes over 0.2 eV within a host all had the right sign. Ten widths in GaN were within 11% on average, but their order was unreliable.", "cross_sections": "Missed badly. 30 of 44 got a value. The 16 that release under three times their relaxation energy were off by a median factor of 10, and by up to 10⁵. The other 14 were off by a median factor of about 6,000, and by up to 10¹⁰ or more, nearly all too low, as were all 7 at attractive centres.", "barriers": "Missed. The cross-sections' own had a value for only 11, which missed by 0.02 eV on average, or as much as their size. Of the 16 classical barriers on the curves, 8 were under 0.1 eV, and the rest were 0.12 to 2.3 eV. So a high barrier or a small cross-section here doesn't show that the real capture is slow."}, "known_error": "A random sample, of 69 levels of 25 defects, was repeated in HSE06 in a cell about twice as large, at one k-point. In gaps over 2 eV the levels moved by 0.3% of the gap on average, the relaxation energies by 1.5% of their mean and the barriers by 5% of theirs. In narrower gaps those were 1.3%, 7% and 27%, the last mostly in a few cases. Cross-sections typically moved under twofold, but at worst by over 10⁵ (in Ge). By the later, fuller set of those repeats, about one in nine distances between the minima, and one in seven Huang–Rhys factors, moved by 10% or more. Searching 26 crossings in all coordinates changed their barriers by about 20% of their mean, and lowered 5 by over 0.1 eV. In a small cell, VASP's HSE06 repeated 172 sums of the two relaxation energies to 0.3% of their mean in the wider gaps, and to 0.5% in the narrower. In one more it ended in another electronic state, and was 55% higher. A barrier that rests on an extended curve is rough. Searching 61 defects again, with three times the random moves, found a lower state at 7 of their 183 stable charges (4%).", "definitions": "Q is the mass-weighted distance along the straight line from the higher charge's minimum (x = 0) to the lower's (x = 1). A charge's relaxation energy is its energy at the other's structure above its own minimum. Its phonon energy is from the cell's curvature along Q about that minimum, and its Huang–Rhys factor counts the phonons in its relaxation. A barrier on the curves is the least classical energy at which the two states meet, with the carrier at its band's edge. Tunnelling or a crossing off the line can make a real activation energy far lower, and a repulsive centre's field adds to it. Marcus's is (released − λ)²/4λ, for the mean relaxation energy λ, where the two are within twofold. A capture is inverted if it releases more than the final charge's relaxation energy. Light's energies are vertical ones, between the level and that band's edge. They're given where they lie in the gap and both charges keep the carrier on the defect, and don't show that it glows. A width is at half height, for a Gaussian. It takes one vibration along the line for all those in the cell, and so is narrower than they would give wherever soft and stiff ones both take part. A cross-section is for direct capture by many phonons alone, into one final structure, and is the coefficient over √(3kT/m), with the density-of-states mass. It leaves out capture through excited or hydrogen-like states, other vibrations, Auger capture and light, so a real one can be far larger. The carrier is taken to be in its band, though many oxides trap holes by themselves. A host's atom between the sites, with an empty site beside it, has sometimes just swung aside by about 1 Å, with its bonds whole. A small v is a vacancy.", "notes_with_values_in_HSE06_unless_they_name_another_method": ["Some of these results are doubtful; see the notes after them."], "band_gap_eV": {"HSE06": 7.82, "DD-r²SCAN": 10.58, "HISS": 8.97, "r²SCAN": 6.61}, "level_above_valence_band_eV": {"HSE06": 7.2, "DD-r²SCAN": 9.18, "HISS": 8.05, "r²SCAN": 6.27}, "distance_between_the_minima_u½Å": {"HSE06": 3.34, "DD-r²SCAN": 3.37, "HISS": 3.35, "r²SCAN": 3.37}, "longest_move_of_an_atom_Å": {"HSE06": 0.4, "DD-r²SCAN": 0.39, "HISS": 0.39, "r²SCAN": 0.41}, "part_of_each_relaxation_energy_from_ions_beyond_the_cell_eV": 0.33, "states": [{"charge": -2, "net_spin_μB": 1, "structure_in_HSE06": "One Cu lies between the sites, with 3 O at 2.04 to 2.58 Å and 1 Si at 2.32 Å. One Mg lies 0.32 Å from a 4-fold site of Si, with 4 O at 1.85 to 1.94 Å. Those two atoms are 2.82 Å apart.", "relaxation_energy_eV": {"HSE06": 1.43, "DD-r²SCAN": 1.59, "HISS": 1.55, "r²SCAN": 1.33}, "phonon_energy_meV": {"HSE06": 29, "DD-r²SCAN": 31, "HISS": 30, "r²SCAN": 27}, "Huang_Rhys_factor": {"HSE06": 41.0, "DD-r²SCAN": 44.0, "HISS": 43.0, "r²SCAN": 39.0}}, {"charge": -3, "net_spin_μB": 0, "structure_in_HSE06": "One O lies between the sites, with 2 Si at 1.56 to 1.80 Å. One Cu lies between the sites, with 2 O at 2.10 to 2.13 Å and 1 Si at 2.21 Å. One Mg lies 0.35 Å from a 4-fold site of Si, with 4 O at 1.86 to 1.93 Å. A 2-fold site of O is empty, 1.07 Å from the O, 1.92 Å from the Cu and 4.53 Å from the Mg.", "relaxation_energy_eV": {"HSE06": 1.56, "DD-r²SCAN": 1.76, "HISS": 1.72, "r²SCAN": 1.42}, "phonon_energy_meV": {"HSE06": 32, "DD-r²SCAN": 34, "HISS": 33, "r²SCAN": 30}, "Huang_Rhys_factor": {"HSE06": 41.0, "DD-r²SCAN": 45.0, "HISS": 44.0, "r²SCAN": 39.0}}], "electron_capture": {"reaction": "Mg_Si–Cu_i(-2) + e⁻ → Mg_Si–Cu_i(-3)", "centre": "repulsive", "energy_released_eV": {"HSE06": 0.62, "DD-r²SCAN": 1.4, "HISS": 0.93, "r²SCAN": 0.33}, "barrier_on_the_curves_eV": {"DD-r²SCAN": 0.02, "HISS": 0.09}, "Marcus's_barrier_eV": {"HSE06": 0.13, "DD-r²SCAN": 0.01, "HISS": 0.08, "r²SCAN": 0.2}, "absorbed_light_that_frees_the_carrier_eV": {"HSE06": 2.06, "DD-r²SCAN": 3.0, "HISS": 2.48, "r²SCAN": 1.67}, "doubts_on_the_cross_section": "A point charge overstates the repulsion of so heavy or weakly screened a carrier.", "direct_multiphonon_cross_section_at_300_K_cm²": {"HSE06": 5.9e-24, "DD-r²SCAN": 5e-22, "HISS": 3.7e-23, "r²SCAN": "under 1e-24"}, "its_range_among_the_hybrids_in_decades": 1.9, "in_HSE06": {"coupling_eV_per_u½Å": 0.074, "coupling_taken_at": "Mg_Si–Cu_i(-3)", "Sommerfeld_factor_at_300_K": 1.3e-08, "coefficient_at_300_K_cm³_per_s": 9.8e-17, "cross_section_cm²": {"150 K": "under 1e-24", "450 K": 2.1e-22}, "its_activation_energy_near_300_K_eV": 0.25}}, "hole_capture": {"reaction": "Mg_Si–Cu_i(-3) + h⁺ → Mg_Si–Cu_i(-2)", "centre": "attractive", "energy_released_eV": {"HSE06": 7.2, "DD-r²SCAN": 9.18, "HISS": 8.05, "r²SCAN": 6.27}, "barrier_on_the_curves_eV": {"HSE06": "over 2.5", "DD-r²SCAN": "over 2.5", "HISS": "over 2.5", "r²SCAN": "over 2.5"}, "Marcus's_barrier_eV": {"HSE06": "over 2.5", "DD-r²SCAN": "over 2.5", "HISS": "over 2.5", "r²SCAN": "over 2.5"}, "emitted_light_eV": {"HSE06": 5.76, "DD-r²SCAN": 7.58, "HISS": 6.5, "r²SCAN": 4.94}, "its_width_at_0_K_eV": {"HSE06": 0.62, "DD-r²SCAN": 0.64, "HISS": 0.64, "r²SCAN": 0.6}, "no_cross_section": "No usable electron–phonon coupling was obtained."}, "agreement_between_methods": {"the_level_lies": {"in the gap's upper half": "HSE06, DD-r²SCAN, HISS and r²SCAN"}, "the_lower_barrier_on_the_curves_is": {"the electron's": "HSE06, DD-r²SCAN, HISS and r²SCAN"}, "the_electron's_capture_is": {"not inverted": "HSE06, DD-r²SCAN, HISS and r²SCAN"}, "the_hole's_capture_is": {"inverted": "HSE06, DD-r²SCAN, HISS and r²SCAN"}, "range_of_λ_among_the_hybrids_as_percent_of_its_mean": 11}, "atoms_in_HSE06": {"orbital_that_takes_the_carrier": "By Löwdin's projections at x = 0.5 and one k-point, which can make like atoms differ, it has 34% on Cu1 (mostly s), 32% on Si1 (mostly p), 9% on O5 (mostly p) and 9% on O6 (mostly p), and 1% on the half of the atoms that is furthest from the defect.", "bonds_and_near_distances_that_change_most_Å_from_-2_to_-3": ["Si1–Cu1 2.324 → 2.207", "Si1–O6 1.700 → 1.797", "Si1–O5 1.703 → 1.799", "O3–Cu1 2.040 → 2.125", "O4–Cu1 2.039 → 2.096", "Si1–O7 1.670 → 1.725"], "columns": "atom | place at x = 0, in Å from the defect's middle | move to x = 1, in Å | moments at x = 0 and 1, in μB | Bader charges likewise", "nearest_atoms": ["Cu1 | 1.41 0.00 -0.03 | 0.02 -0.04 -0.03 | 0.29 0.00 | 0.38 0.13", "Mg1 | -1.41 0.00 0.03 | -0.03 -0.01 0.03 | 0.00 0.00 | 1.75 1.75", "O1 | -2.43 1.40 0.70 | -0.06 -0.02 0.04 | 0.00 0.00 | -1.66 -1.66", "O2 | -2.42 -1.41 -0.62 | -0.03 -0.01 0.01 | 0.00 0.00 | -1.66 -1.66", "O3 | -0.05 -0.64 1.25 | -0.06 -0.01 0.03 | 0.02 0.00 | -1.61 -1.63", "O4 | -0.09 0.62 -1.26 | -0.07 -0.01 0.01 | 0.02 0.00 | -1.61 -1.63", "Si1 | 3.73 0.00 -0.01 | -0.10 -0.02 -0.03 | 0.28 0.00 | 2.89 2.43", "O5 | 3.38 1.52 0.68 | 0.28 0.07 0.09 | 0.12 0.00 | -1.67 -1.68", "O6 | 3.47 -1.54 -0.68 | 0.36 -0.07 -0.17 | 0.12 0.00 | -1.67 -1.68", "O7 | 4.72 0.60 -1.22 | -0.01 0.03 0.00 | 0.02 0.00 | -1.67 -1.67", "O8 | 4.21 -2.82 -2.79 | -0.09 -0.13 -0.20 | 0.01 0.00 | -1.68 -1.68"]}, "curves_in_HSE06": {"columns": "x | Q in u½Å | the cell's energy in eV above its own minimum, of Mg_Si–Cu_i(-2) | of Mg_Si–Cu_i(-3). Brackets mark a point that the curve leaves out, as one charge's electrons are changing their state there or before it, and a dash one that wasn't obtained.", "points": ["-1.69 | -5.63 | 2.552 | –", "-1.14 | -3.82 | 1.343 | (3.648)", "-0.74 | -2.46 | 0.592 | (2.879)", "-0.36 | -1.19 | 0.141 | 2.048", "0.00 | 0.00 | 0.000 | 1.228", "0.25 | 0.84 | 0.070 | 0.722", "0.50 | 1.67 | 0.277 | 0.331", "0.75 | 2.51 | 0.621 | 0.084", "1.00 | 3.34 | 1.102 | 0.000", "1.32 | 4.42 | 1.929 | 0.145", "1.66 | 5.53 | 3.025 | 0.602", "2.00 | 6.67 | 4.415 | 1.400", "2.36 | 7.87 | 6.164 | 2.600"]}, "repeats": {"HSE06_in_72_sites_at_one_k_point": {"note": "An atom ended 0.4 Å from its start.", "level_above_valence_band_eV": 7.3, "distance_u½Å": 4.47, "relaxation_energies_eV": [1.54, 1.65], "barriers_eV": {"electron": 0.2, "hole": "over 2.5"}, "sum_of_that_cell's_own_two_relaxation_energies_at_those_structures_eV": {"HSE06 in our DFT code": 2.348, "HSE06 in VASP 6.6.1, at 600 eV": 2.35}}}, "host_crystal": {"primitive_cell_Å": ["4.9192 0.0000 0.0000", "-2.4596 4.2602 0.0000", "0.0000 0.0000 5.4160"], "supercell_matrix": [[-2, 1, 0], [-2, -3, 0], [2, 1, 2]], "nearest_image_Å": 13, "means_over_directions_in_r²SCAN": {"optical_permittivity": 2.4, "static_permittivity": 4.5, "mean_longitudinal_optical_phonon_meV": 124}, "masses_of_one_band_and_valley_in_HSE06": {"electron": {"density_of_states": 0.49, "harmonic_mean": 0.49}, "hole": {"density_of_states": 4.2, "harmonic_mean": 3.0}}}, "notes_on_the_results": {"notes_with_values_in_HSE06_unless_they_name_another_method": ["Mg_Si–Cu_i(-2) is never the lowest charge (a negative U), by at least 0.48 eV: -1 and -3 are equal at 7.54 eV from the valence band's edge.", "This Mg_Si–Cu_i(-3) lies 0.13 eV above the lowest that was found at that charge, and so is metastable. The level between the two charges' lowest states is at 7.06 eV from the valence band's edge.", "In the search for starts this pair at -3 lay above its separated parts at every Fermi level, so there it isn't bound, and would last only while they can't move.", "In HSE06, DD-r²SCAN, HISS and r²SCAN the charge correction of Mg_Si–Cu_i(-3) is large or fits poorly, so the level is less sure.", "A level that involves a strongly relaxed state can depend on the cell. "]}, "run_times": ["HSE06 relaxation and search for lower electronic states in our DFT code, 4 runs (145 atoms): 23 to 27 s each on one H100.", "HSE06 in our DFT code: both charges' relaxations, the points of both curves, and the searches for lower electronic states, 2 runs (73 to 145 atoms): 127 to 130 s each on one H100.", "HSE06 relaxation of the perfect supercell, and band edges in the primitive cell, in our DFT code, 2 runs (72 to 144 atoms): 14 to 15 s each on one H200.", "HSE06 electron–phonon couplings with the band edges in our DFT code (145 atoms): 111 s on one H100.", "DD-r²SCAN in our DFT code: both charges' relaxations, the points of both curves, and the searches for lower electronic states (145 atoms): 231 s on one H100.", "DD-r²SCAN relaxation of the perfect supercell, and band edges in the primitive cell, in our DFT code (144 atoms): 14 s on one H200.", "HISS in our DFT code: both charges' relaxations, the points of both curves, and the searches for lower electronic states (145 atoms): 179 s on one H100.", "HISS relaxation of the perfect supercell, and band edges in the primitive cell, in our DFT code (144 atoms): 24 s on one H200.", "r²SCAN in our DFT code: both charges' relaxations, the points of both curves, and the searches for lower electronic states (145 atoms): 597 s on 32 vCPUs (Intel Xeon 6975P-C).", "r²SCAN relaxation of the perfect supercell, and band edges in the primitive cell, in our DFT code (144 atoms): 10 s on 32 vCPUs (AMD EPYC)."]}